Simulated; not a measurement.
{"formula": "CsH", "space_group": "Fm-3m", "property": "the elastic constants, and the bulk, shear and Young's moduli", "method": {"name": "small strains, starting from the crystal as relaxed in r²SCAN+rVV10", "program": "our DFT code", "run_in": "r²SCAN+rVV10", "as_run": ["Our DFT code strained the relaxed crystal, in r²SCAN+rVV10."], "in_general": "The cell is strained slightly along each independent direction, its atoms are relaxed, and the elastic constants are read from the stresses, in the ground state's own method and magnetic order. The moduli are Hill's means for a dense polycrystal at 0 K. They say how a perfect crystal gives at first, and nothing of when it yields or breaks. Our DFT code, VASP or ABINIT gives the forces and stresses, and our own scripts fit the constants to them. Outside our DFT code they also relax the atoms, and they correct VASP's stress for its cutoff."}, "notes": ["Our DFT code strained the relaxed crystal, in r²SCAN+rVV10."], "caution": "Some of these results are doubtful; see the notes after them.", "values": {"bulk_modulus_in_GPa": 11, "shear_modulus_in_GPa": 7, "Young's_modulus_in_GPa": 17}, "structure": {"cell": {"a": 6.285}, "sites": [["Cs", "4a", 0, 0, 0], ["H", "4b", 0.5, 0.5, 0.5]], "relaxed_in": "r²SCAN+rVV10", "starting_structure": "a measured one from the Crystallography Open Database"}, "notes_on_the_results": {"notes": ["Elastic constants in GPa (atoms relaxed under strains of about 1%): C₁₁ = 28.9, C₁₂ = 1.5, C₄₄ = 4.1.", "A polycrystal, by Hill's mean: bulk modulus 10.6 GPa, shear modulus 6.9 GPa, Young's modulus 16.9 GPa, Poisson's ratio 0.23. The crystal is so anisotropic that the mean is only a rough guide, since Reuss's and Voigt's bounds put the shear modulus between 5.7 and 8.0 GPa."]}, "run_times": {"this_calculation": ["Our DFT code, r²SCAN+rVV10 relaxation in a fixed cell for the elastic constants, 2 runs (2 atoms, 7×7×7 k-mesh, 1 step): 4 s each on 4 vCPUs (AMD EPYC)."]}}